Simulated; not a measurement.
{"formula": "Sc2Co2Sn", "space_group": "C2/c", "property": "relaxed structure and formation energy", "method": {"name": "r²SCAN", "program": "dft", "known_error": "On magnetic metals in our tests, it missed measured formation enthalpies by 0.08 eV per atom and volumes by 2% on average. Its competing phases and elements may have used any of our builds. Put on one zero, their energies agreed within 0.13 meV per atom in nine of ten, but about one magnetic run in fifty ended in another state."}, "notes": ["A learned potential took the relaxation's first steps, and DFT finished it. No distortion of lower symmetry was looked for, except any that an order of spins or orbitals brings, so the crystal may be unstable against one.", "The values with spin–orbit coupling rest on a further run, with no atom moved and the spins started along c. All the others leave it out.", "The hull is built from a list of measured and predicted phases of these elements, in the same method. Most of those were relaxed by a learned potential and then loosely by DFT, which in a few left the potential's cell as it was.", "In our tests the cohesive energies of 22 transition metals missed by 0.4 eV per atom on average, and a compound carries its elements' errors in proportion.", "The states at the Fermi level are averaged over about 0.1 eV.", "The formation energy is relative to hcp Sc (ferromagnetic in r²SCAN, unlike the real metal; the moments lower that metal by about 40 meV per Sc atom), ferromagnetic fcc Co (lower in r²SCAN than its usual form) and grey Sn.", "r²SCAN puts the magnetic metals Cr, Fe and Co too low in energy beside many of their compounds, so one that has been made can seem unstable, most of all where that element is among its competing phases. In our tests, the formation energies of CoSb, Co₂P, Zr₂Co, HfCo₂, FeGe, FeSi and Cr₃Si lay about 0.1 to 0.2 eV per atom above measured ones, but those of Pt's alloys with Cr or Fe (CrPt₃, FePt, FePt₃ and Fe₃Pt) lay about as far below. r²SCAN puts grey tin, the reference for Sn, about 0.1 eV per atom too far below white tin, the metal (against the real difference in Mehl et al., arXiv:2010.07168). So a metal's formation energy can be about 0.1 eV too high for each Sn atom, as our fit to measured intermetallics also finds, with a wide scatter. That changes its energy above the hull only where elemental Sn is a competing phase.", "r²SCAN can give a metal moments that are too large, or that the real one lacks, and can choose the wrong order."], "values": {"formation_energy_eV_per_atom": -0.363, "energy_above_hull_meV_per_atom": 94, "cohesive_energy_eV_per_atom": 4.52, "band_gap_eV": 0.0, "states_at_fermi_level_per_eV_per_atom": 0.45, "unenhanced_sommerfeld_coefficient_mJ_per_K2_per_mol_of_atoms": 1.07, "density_g_per_cm3": 6.27, "volume_Å3_per_atom": 17.3, "magnetic_order": "antiferromagnetic", "kind_of_order_is_decided_in_this_method": true, "net_moment_μB_per_formula_unit": 0.0, "formation_energy_with_spin_orbit_eV_per_atom": -0.363, "band_gap_with_spin_orbit_eV": 0.0, "states_at_fermi_level_with_spin_orbit_per_eV_per_atom": 0.46, "dimensions_of_bonding": 3, "is_polar": false, "nearest_neighbours_Å": {"Co–Co": 2.17, "Co–Sn": 2.59, "Sc–Co": 2.76}, "neighbours": {"Sc": "6 Co at 2.76 to 2.92 Å, 4 Sn at 3.08 to 3.16 Å and 5 Sc at 3.30 to 3.51 Å", "Co": "1 Co at 2.17 Å, 2 Sn at 2.59 and 2.60 Å and 6 Sc at 2.76 to 2.92 Å", "Sn": "4 Co (2 at 2.59 and 2 at 2.60 Å) and 8 Sc at 3.08 to 3.16 Å"}, "lowest_mixture_of_other_formulas": [{"formula": "Sc5Sn3", "space_group": "P6_3/mcm", "share_of_atoms": 0.533, "formation_energy_eV_per_atom": -0.753, "structure_is_from": "the Materials Project"}, {"formula": "Co", "share_of_atoms": 0.267}, {"formula": "ScCo2", "space_group": "Fd-3m", "share_of_atoms": 0.2, "formation_energy_eV_per_atom": -0.275, "structure_is_from": "the Materials Project"}], "energy_above_that_mixture_meV_per_atom": 94}, "structure": {"cell": {"a": 9.232, "b": 5.151, "c": 7.561, "beta": 105.77}, "sites": [["Sc", "8f", 0.1498, 0.1589, 0.1486], ["Co", "8f", 0.1467, 0.3491, 0.5024], ["Sn", "4e", 0, 0.6685, 0.25]], "relaxed_in": "r²SCAN", "before_relaxation": {"source": "a calculated one from the Alexandria database", "space_group": "C2/c", "cell": {"a": 9.28, "b": 5.085, "c": 7.581, "beta": 105.81}, "sites": [["Sc", "8f", 0.1488, 0.1649, 0.1479], ["Co", "8f", 0.1451, 0.349, 0.5036], ["Sn", "4e", 0, 0.6699, 0.25]]}}, "notes_on_the_results": {"notes": ["Another structure of this formula, one built by analogy with a form of Sc₂Ni₂Sn, in space group P4/mbm, lies 3 meV per atom below the crystal, which counts as a tie, and has nearly the same volume."]}, "run_times": {"relaxation_and_ground_state": ["The learned potential PET-OMat, first guess at the structure, which DFT may not use (10 atoms): 8 s on 4 vCPUs (Intel Xeon).", "r²SCAN single point, 2 runs (10 atoms): 12 s (200 k-points, light settings) and 22 s (64 k-points, spin-polarised) on 4 vCPUs.", "r²SCAN single point, 13 runs (spin-polarised): from 9 s (20 atoms, 100 k-points, light settings) to 69 s (10 atoms, 576 k-points) on 16 vCPUs, summing to 5.2 min.", "r²SCAN relaxation, 2 runs (10 atoms, 240 k-points, spin-polarised, 6 steps): 36 to 43 s each on 16 vCPUs.", "r²SCAN single point, 2 runs (10 atoms, 200 k-points, spin-polarised, light settings): 58 s to 2.9 min each on 16 vCPUs.", "r²SCAN single point with band energies (10 atoms, 576 k-points, bands at 622 k-points, spin-polarised): 36 s on 16 vCPUs (AMD EPYC).", "r²SCAN single point with density of states (10 atoms, 135 k-points, 1,080-point k-mesh for the density of states, spin-polarised): 70 s on 16 vCPUs (Intel Xeon).", "r²SCAN+SOC single point with density of states (10 atoms, 135 k-points, 1,080-point k-mesh for the density of states): 1.7 min on 16 vCPUs (Intel Xeon).", "Together these used 3.7 vCPU-hours."]}}